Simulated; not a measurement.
{"material": "amorphous Al₇₈Ta₂₂ oxide", "family": "amorphous high-κ oxides", "design": {"base": "Al", "second": "Ta", "second_percent": 22, "third": null, "third_percent": 0, "fourth": null, "fourth_percent": 0, "nitrogen": 0}, "nominal_atomic_percent": {"Al": 28.68, "O": 63.24, "Ta": 8.09}, "method": "One cell of this glass, which learned potentials quenched from the melt and DFT then relaxed. One cell's values scatter about the glass's. Springs kept the hot anions from pairing. So fast a quench leaves more disorder than a real glass has, and the composition may really crystallise or unmix. VASP then calculated the cells in r²SCAN+rVV10 at one k-point, without spin. A cell counts as relaxed if no force is over 0.15 eV/Å. A learned potential proposes how the ions follow a strain or a field, and directions in which it slides are pinned. That can leave one cell's modulus a fifth too high. The moduli are Voigt's averages, an upper bound. Neighbours are counted within 1.32 times the cation's usual distance to its three nearest anions, and their means are over the cations. The mean bond length averages each kind of bond's median. The formation energy is from the elements' crystals and molecules, whose runs had their own cutoff and k-meshes, with no correction. The electrons' responses are plain r²SCAN's. The spectrum is of independent electrons on a finer mesh, with the empty bands raised by HSE06's shift. Tauc's line is fitted where α is 30,000 to 200,000 per cm, and no gap is given where it ends well below the cells' lowest transitions. The index is at 633 nm, from ε∞ in a finite field, with that spectrum's dispersion.", "check_against_measurements": {"summary": "Against measurements on dense films and bulk glasses of oxides and oxynitrides, this method's mean error, and its root-mean-square error in a change, were: density 1% low and 5% (45 cases); Young's modulus 18% low and 21% (29 cases); index 1% high and 3% (34 cases); dielectric constant κ 3% low and 37% (76 cases); Tauc gap 13% low and 23% (31 cases, and 1 with no value). Over amorphous materials of all sorts, they were 1% high and 2% for 50 bond lengths, and 1% high and 13% for 53 coordination numbers. No formation energy or thermal conductivity was compared.", "properties": {"density": {"bar": "met", "least_change_taken_as_resolved": "12%"}, "Young's modulus": {"bar": "missed, with an error in a change of 21% (23% among films), against a bar of 11% and 64% for predicting no change", "least_change_taken_as_resolved": "26%"}, "refractive index": {"bar": "missed, with an error in a change of 4.1% among films, against a bar of 3.5% and 19% for predicting no change", "least_change_taken_as_resolved": "7%"}, "dielectric constant κ": {"bar": "missed, with an error in a change of 37% (45% among films), against a bar of 15% and 90% for predicting no change", "least_change_taken_as_resolved": "57%"}, "Tauc gap": {"bar": "missed, with an error in a change of 23%, against a bar of 9% and 39% for predicting no change", "least_change_taken_as_resolved": "26%"}, "mean bond length": {"bar": "missed, with an error in a change of 2.7% among films, against a bar of 2% and 22% for predicting no change", "least_change_taken_as_resolved": "4%"}, "mean coordination number": {"bar": "missed, with an error in a change of 13% (15% among films), against a bar of 10% and 69% for predicting no change", "least_change_taken_as_resolved": "17%"}}}, "atoms_in_the_cell": {"Al": 28, "O": 62, "Ta": 8}, "density_g_per_cm3": 4.622, "youngs_modulus_gpa": 134.712, "mean_coordination": 4.75, "mean_bond_length_angstrom": 1.848, "formation_energy_ev_per_atom": -3.169, "static_dielectric_constant": 10.413, "refractive_index": 1.794, "tauc_gap_ev": 5.132, "bulk_modulus_gpa": 118.374, "shear_modulus_gpa": 51.404, "electronic_dielectric_constant": 3.141, "hse06_gap_between_levels_at_gamma_ev": 4.976, "failures": [], "structure_from_the_learned_potential": {"cubic_cell_side_angstrom": 10.473, "positions_angstrom": {"Al": [[1.124, 6.486, 0.059], [5.979, 8.233, 3.619], [10.277, 10.045, 3.245], [0.2, 0.328, 0.407], [8.403, 8.555, 1.583], [5.275, 9.663, 0.743], [3.217, 6.365, 8.465], [2.439, 9.221, 9.707], [8.025, 0.691, 7.313], [4.795, 8.624, 8.135], [3.425, 0.329, 7.036], [3.683, 7.587, 2.557], [4.672, 0.878, 4.113], [8.925, 2.392, 3.272], [6.94, 3.206, 5.5], [6.066, 3.387, 3.021], [7.587, 10.144, 4.237], [5.447, 5.936, 5.031], [6.949, 8.546, 6.493], [9.27, 4.734, 5.662], [9.291, 7.094, 8.118], [0.636, 9.946, 7.485], [8.748, 6.076, 0.275], [7.335, 8.973, 9.468], [0.846, 7.297, 6.409], [3.467, 1.207, 1.014], [1.798, 2.096, 3.136], [2.214, 9.706, 4.58]], "O": [[4.416, 1.491, 7.828], [1.515, 9.0, 6.032], [9.731, 6.267, 6.6], [3.546, 1.372, 2.816], [9.346, 1.551, 0.464], [8.868, 0.627, 3.56], [3.524, 0.244, 5.289], [0.849, 2.504, 9.468], [2.466, 3.49, 7.423], [5.582, 8.893, 9.669], [1.951, 6.141, 7.269], [5.533, 3.996, 7.825], [7.757, 8.021, 7.973], [7.996, 7.754, 0.051], [3.816, 5.005, 9.476], [7.955, 9.936, 5.943], [3.605, 2.607, 10.299], [1.364, 6.251, 4.823], [2.157, 3.551, 1.931], [9.228, 3.179, 8.233], [1.732, 0.94, 7.246], [5.828, 10.025, 4.075], [3.448, 9.968, 0.448], [4.729, 6.938, 3.801], [1.532, 4.778, 10.472], [7.301, 9.923, 0.886], [10.444, 8.342, 7.677], [6.838, 2.711, 9.757], [5.423, 0.986, 0.899], [1.149, 0.493, 3.864], [8.561, 3.09, 4.794], [2.198, 3.253, 4.505], [10.092, 6.586, 9.66], [1.055, 6.743, 1.782], [3.491, 6.245, 1.462], [4.622, 6.991, 7.746], [6.332, 4.571, 4.312], [0.04, 2.703, 2.666], [7.149, 2.136, 6.923], [9.491, 4.431, 0.764], [9.989, 9.582, 1.545], [1.522, 1.268, 1.176], [10.205, 8.461, 4.023], [5.137, 8.5, 2.014], [7.8, 5.388, 9.34], [7.674, 8.687, 3.21], [2.368, 7.444, 9.708], [4.987, 3.922, 1.803], [7.466, 2.545, 2.163], [8.989, 6.832, 1.958], [7.649, 4.647, 6.512], [9.836, 0.814, 7.313], [0.88, 10.001, 9.471], [2.575, 8.654, 3.288], [0.299, 3.833, 6.266], [7.714, 0.207, 9.021], [9.541, 5.323, 4.033], [6.553, 7.37, 5.276], [4.007, 5.096, 5.654], [5.818, 2.193, 4.363], [5.606, 9.535, 6.957], [3.233, 9.452, 8.168]], "Ta": [[3.474, 4.516, 0.885], [7.466, 3.89, 8.302], [0.467, 2.469, 7.645], [7.375, 1.386, 0.443], [2.215, 4.673, 5.688], [0.459, 3.294, 0.765], [4.024, 3.157, 8.477], [10.443, 6.749, 3.288]]}}, "structure_relaxed_by_dft": {"cubic_cell_side_angstrom": 10.471, "positions_angstrom": {"Al": [[1.111, 6.468, 0.054], [5.972, 8.228, 3.614], [10.27, 10.05, 3.254], [0.199, 0.337, 0.412], [8.405, 8.557, 1.578], [5.275, 9.657, 0.746], [3.204, 6.351, 8.468], [2.427, 9.208, 9.719], [8.053, 0.7, 7.308], [4.783, 8.612, 8.145], [3.462, 0.303, 7.033], [3.674, 7.582, 2.555], [4.669, 0.883, 4.105], [8.923, 2.399, 3.273], [6.933, 3.213, 5.507], [6.075, 3.395, 3.019], [7.577, 10.146, 4.234], [5.446, 5.94, 5.036], [6.929, 8.552, 6.492], [9.271, 4.735, 5.658], [9.295, 7.109, 8.107], [0.666, 9.941, 7.483], [8.734, 6.07, 0.276], [7.345, 8.982, 9.47], [0.849, 7.298, 6.4], [3.46, 1.203, 1.016], [1.794, 2.101, 3.137], [2.218, 9.71, 4.577]], "O": [[4.429, 1.474, 7.841], [1.53, 8.996, 6.027], [9.73, 6.279, 6.588], [3.537, 1.38, 2.817], [9.342, 1.555, 0.47], [8.858, 0.633, 3.557], [3.522, 0.252, 5.282], [0.852, 2.487, 9.471], [2.471, 3.478, 7.422], [5.589, 8.908, 9.659], [1.941, 6.13, 7.271], [5.533, 3.99, 7.78], [7.753, 8.03, 7.965], [8.002, 7.754, 0.045], [3.822, 4.993, 9.463], [7.932, 9.945, 5.946], [3.607, 2.598, 10.307], [1.364, 6.253, 4.824], [2.155, 3.56, 1.93], [9.229, 3.17, 8.233], [1.762, 0.936, 7.247], [5.821, 10.024, 4.067], [3.447, 9.962, 0.45], [4.718, 6.933, 3.801], [1.54, 4.771, 10.449], [7.3, 9.918, 0.868], [10.459, 8.343, 7.682], [6.789, 2.694, 9.743], [5.421, 0.98, 0.918], [1.146, 0.498, 3.873], [8.558, 3.097, 4.795], [2.196, 3.25, 4.503], [10.079, 6.574, 9.647], [1.045, 6.73, 1.778], [3.484, 6.246, 1.455], [4.61, 6.982, 7.756], [6.327, 4.576, 4.315], [0.043, 2.697, 2.668], [7.16, 2.134, 6.917], [9.494, 4.444, 0.777], [9.985, 9.587, 1.552], [1.523, 1.268, 1.185], [10.196, 8.47, 4.036], [5.136, 8.486, 2.007], [7.771, 5.364, 9.372], [7.665, 8.694, 3.198], [2.355, 7.432, 9.705], [5.004, 3.929, 1.799], [7.47, 2.549, 2.161], [8.981, 6.84, 1.959], [7.658, 4.651, 6.516], [9.858, 0.807, 7.299], [0.88, 10.003, 9.477], [2.57, 8.659, 3.281], [0.297, 3.841, 6.271], [7.729, 0.211, 9.008], [9.531, 5.321, 4.02], [6.549, 7.38, 5.269], [4.012, 5.102, 5.668], [5.822, 2.194, 4.357], [5.559, 9.521, 6.94], [3.221, 9.441, 8.181]], "Ta": [[3.485, 4.51, 0.878], [7.468, 3.88, 8.3], [0.493, 2.464, 7.637], [7.363, 1.39, 0.445], [2.219, 4.671, 5.694], [0.463, 3.296, 0.765], [4.042, 3.146, 8.478], [10.436, 6.754, 3.293]]}}, "run_times": ["melt and quench on the learned potential PET-MAD-S 1.6 (with VASP's single points, to correct its pressure), 6 runs (98 to 103 atoms): 3,354 to 8,320 s each on 4 vCPUs (AMD EPYC, Intel Xeon).", "r²SCAN+rVV10 relaxation in VASP, 6 runs (98 to 103 atoms): 235 to 746 s each on 16 vCPUs (AMD EPYC, Intel Xeon).", "r²SCAN response to a field in VASP, 4 runs (98 atoms): 525 to 1,123 s each on 16 vCPUs (AMD EPYC, Intel Xeon).", "r²SCAN+rVV10 force constants in VASP, 4 runs (98 atoms): 382 to 597 s each on 16 vCPUs (AMD EPYC, Intel Xeon).", "r²SCAN+rVV10 elastic constants in VASP, 6 runs (98 to 103 atoms): 382 to 869 s each on 16 vCPUs (AMD EPYC, Intel Xeon).", "HSE06 levels in VASP, 4 runs (98 atoms): 122 to 173 s each on 16 vCPUs (AMD EPYC, Intel Xeon).", "r²SCAN optical spectrum in VASP, 4 runs (98 atoms): 388 to 947 s each on 16 vCPUs (AMD EPYC, Intel Xeon)."]}